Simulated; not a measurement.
{"formula": "Al2SbO6", "space_group": "P4_2/mnm", "property": "phonon spectrum", "method": {"name": "harmonic phonons by finite displacements in r²SCAN", "program": "The DFT code for the forces and phonopy 4.13 for the interpolation, with our own scripts for the force constants and sums", "known_error": "In our tests on crystals that r²SCAN makes magnetic metals, the highest optical frequency at Γ, without any longitudinal shift, was typically 4% from the measured one and at worst 19% (12 crystals), but it gave a stable ferromagnet (hcp Co) a large imaginary mode in two programs."}, "notes": ["The force constants are from frozen waves at 6 distinct wavevectors, on a superlattice that is at least 8 Å across.", "The electrons are smeared by 0.15 eV, which weakens any anomaly that comes from the Fermi surface.", "On a superlattice under 10 Å across the displacements may be off by 5% or more, since it has few of the long waves on which they rest.", "The sums over the modes are given whether or not the crystal survives to each temperature, and leave out anharmonicity, thermal expansion, the electrons' part and the spins' part.", "The k-points can move a metal's low modes far: in our tests a denser mesh raised one by half in one metal, and made a large imaginary one real in another.", "The spectrum is that of this magnetic state, and weak moments that the real metal lacks could hide an instability.", "An instability that the Fermi surface causes between the calculated wavevectors could be missed, as could a weak one to a uniform strain.", "The Debye temperature is that of a Debye spectrum with the same mean frequency, and can lie far from the usual one, which rests on the sound waves.", "The dispersion's lines are in the reciprocal axes of the conventional cell, and run from Γ up to the wave that doubles the primitive cell. A point with * is interpolated, which is least sure for the lowest branches, and can make a real mode imaginary. On a superlattice under 10 Å across, a low mode with * can be off by half or more, as one was in our test of HfVGe.", "The values leave out spin–orbit coupling.", "The remaining notes are on the crystal's structure and ground state.", "r²SCAN can give a metal moments that are too large, or that the real one lacks, and can choose the wrong order."], "caution": "Some of these results are doubtful; see the notes after them.", "structure": {"cell": {"a": 4.488, "c": 8.794}, "sites": [["Al", "4e", 0, 0, 0.3355], ["Sb", "2a", 0, 0, 0], ["O", "4f", 0.3102, 0.3102, 0], ["O", "8j", 0.3, 0.3, 0.3267]], "relaxed_in": "r²SCAN", "starting_structure": "a calculated one from the Alexandria database"}, "values": {"has_imaginary_modes": false, "highest_frequency_cm-1": 790, "optical_frequencies_at_gamma_cm-1": [133, 133, 175, 196, 208, 208, 218, 218, 273, 286, 295, 295, 312, 317, 317, 333, 333, 341, 359, 359, 374, 374, 400, 408, 415, 450, 459, 459, 460, 463, 535, 540, 540, 545, 545, 561, 571, 571, 572, 591, 591, 592, 593, 649, 653, 653, 660, 696, 728, 778, 790], "frequencies_at_zone_boundary_cm-1": {"Z": [83, 83, 87, 87, 164, 164, 204, 204, 208, 208, 226, 226, 297, 297, 305, 305, 316, 316, 339, 339, 353, 353, 361, 361, 366, 366, 429, 429, 450, 450, 492, 492, 493, 493, 509, 509, 560, 560, 564, 564, 568, 568, 594, 594, 596, 596, 652, 652, 653, 653, 713, 713, 784, 784], "M": [113, 113, 137, 137, 164, 164, 230, 230, 234, 234, 267, 267, 299, 299, 306, 306, 308, 308, 327, 327, 336, 336, 338, 338, 364, 364, 398, 398, 404, 404, 458, 458, 523, 523, 555, 555, 560, 560, 562, 562, 565, 565, 590, 590, 599, 599, 648, 648, 700, 700, 709, 709, 771, 771], "A": [127, 127, 131, 131, 183, 183, 219, 219, 226, 226, 286, 286, 288, 288, 308, 308, 314, 314, 317, 317, 327, 327, 336, 336, 373, 373, 393, 393, 404, 404, 504, 504, 512, 512, 530, 530, 546, 546, 568, 568, 573, 573, 578, 578, 613, 613, 648, 648, 701, 701, 707, 707, 771, 771], "R": [131, 131, 172, 172, 192, 192, 232, 232, 244, 244, 251, 251, 262, 262, 285, 285, 286, 286, 333, 333, 351, 351, 352, 352, 391, 391, 400, 400, 409, 409, 484, 484, 484, 484, 523, 523, 524, 524, 565, 565, 571, 571, 578, 578, 591, 591, 634, 634, 716, 716, 735, 735, 774, 774], "X": [139, 139, 151, 151, 187, 187, 228, 228, 252, 252, 262, 262, 272, 272, 278, 278, 287, 287, 309, 309, 347, 347, 367, 367, 384, 384, 392, 392, 438, 438, 463, 463, 504, 504, 505, 505, 538, 538, 562, 562, 563, 563, 574, 574, 594, 594, 638, 638, 716, 716, 734, 734, 774, 774]}, "dispersion_cm-1": {"(ζ, 0, 0)": {"ζ = 0": [0, 0, 0, 133, 133, 175, 196, 208, 208, 218, 218, 273, 286, 295, 295, 312, 317, 317, 333, 333, 341, 359, 359, 374, 374, 400, 408, 415, 450, 459, 459, 460, 463, 535, 540, 540, 545, 545, 561, 571, 571, 572, 591, 591, 592, 593, 649, 653, 653, 660, 696, 728, 778, 790], "ζ = 1/4*": [83, 101, 119, 147, 153, 182, 200, 219, 230, 231, 231, 269, 277, 285, 292, 296, 304, 310, 321, 330, 333, 360, 361, 370, 371, 395, 402, 412, 444, 452, 461, 462, 476, 519, 525, 527, 536, 549, 554, 561, 564, 564, 579, 589, 593, 602, 626, 639, 688, 709, 717, 726, 775, 784], "ζ = 1/2": [139, 139, 151, 151, 187, 187, 228, 228, 252, 252, 262, 262, 272, 272, 278, 278, 287, 287, 309, 309, 347, 347, 367, 367, 384, 384, 392, 392, 438, 438, 463, 463, 504, 504, 505, 505, 538, 538, 562, 562, 563, 563, 574, 574, 594, 594, 638, 638, 716, 716, 734, 734, 774, 774]}, "(ζ, ζ, 0)": {"ζ = 0": [0, 0, 0, 133, 133, 175, 196, 208, 208, 218, 218, 273, 286, 295, 295, 312, 317, 317, 333, 333, 341, 359, 359, 374, 374, 400, 408, 415, 450, 459, 459, 460, 463, 535, 540, 540, 545, 545, 561, 571, 571, 572, 591, 591, 592, 593, 649, 653, 653, 660, 696, 728, 778, 790], "ζ = 1/4*": [83, 114, 134, 137, 177, 190, 220, 221, 228, 245, 254, 266, 269, 271, 278, 293, 314, 322, 323, 326, 335, 343, 353, 375, 376, 389, 389, 407, 427, 440, 459, 460, 487, 503, 524, 539, 550, 553, 556, 557, 562, 578, 583, 585, 593, 594, 630, 650, 698, 699, 723, 729, 773, 779], "ζ = 1/2": [113, 113, 137, 137, 164, 164, 230, 230, 234, 234, 267, 267, 299, 299, 306, 306, 308, 308, 327, 327, 336, 336, 338, 338, 364, 364, 398, 398, 404, 404, 458, 458, 523, 523, 555, 555, 560, 560, 562, 562, 565, 565, 590, 590, 599, 599, 648, 648, 700, 700, 709, 709, 771, 771]}, "(0, 0, ζ)": {"ζ = 0": [0, 0, 0, 133, 133, 175, 196, 208, 208, 218, 218, 273, 286, 295, 295, 312, 317, 317, 333, 333, 341, 359, 359, 374, 374, 400, 408, 415, 450, 459, 459, 460, 463, 535, 540, 540, 545, 545, 561, 571, 571, 572, 591, 591, 592, 593, 649, 653, 653, 660, 696, 728, 778, 790], "ζ = 1/4*": [43, 43, 90, 119, 119, 184, 195, 205, 205, 223, 223, 241, 296, 296, 309, 316, 316, 318, 320, 336, 336, 360, 360, 371, 371, 385, 407, 434, 451, 459, 469, 469, 474, 520, 520, 532, 556, 556, 559, 569, 569, 570, 592, 592, 594, 595, 650, 653, 653, 657, 702, 724, 780, 788], "ζ = 1/2": [83, 83, 87, 87, 164, 164, 204, 204, 208, 208, 226, 226, 297, 297, 305, 305, 316, 316, 339, 339, 353, 353, 361, 361, 366, 366, 429, 429, 450, 450, 492, 492, 493, 493, 509, 509, 560, 560, 564, 564, 568, 568, 594, 594, 596, 596, 652, 652, 653, 653, 713, 713, 784, 784]}}, "density_of_states": {"bin_width_cm-1": 40, "percent_of_modes": [0, 0, 2, 5, 4, 6, 8, 8, 9, 7, 5, 4, 5, 7, 13, 3, 1, 5, 3, 4]}, "mean_frequency_cm-1": 424, "mean_frequency_by_element_cm-1": {"Al": 358, "Sb": 199, "O": 483}, "debye_temperature_of_the_mean_frequency_K": 813, "widest_gap_cm-1": 36, "branch_groups": [{"branches": 46, "range_cm-1": [0, 613], "kinetic_energy_percent": {"O": 62, "Al": 25, "Sb": 13}}, {"branches": 6, "range_cm-1": [622, 735], "kinetic_energy_percent": {"O": 94}}, {"branches": 2, "range_cm-1": [771, 790], "kinetic_energy_percent": {"O": 97}}], "zero_point_energy_meV_per_atom": 78.8, "vibrational_free_energy_meV_per_atom": {"50 K": 79, "100 K": 78, "200 K": 73, "298 K": 62, "600 K": -7, "1000 K": -152}, "vibrational_entropy_J_per_K_mol_atoms": {"50 K": 0.4, "100 K": 2.2, "200 K": 8.1, "298 K": 14.2, "600 K": 28.5, "1000 K": 40.5}, "isochoric_heat_capacity_J_per_K_mol_atoms": {"50 K": 1.1, "100 K": 4.9, "200 K": 12.8, "298 K": 17.6, "600 K": 22.6, "1000 K": 24.1}, "isochoric_specific_heat_at_298_K_J_per_g_K": 0.582, "mean_on_site_force_constant_N_per_m": {"Al": 230, "Sb": 387, "O": 246}, "rms_displacement_along_one_axis_at_298_K_Å": {"Al": 0.063, "Sb": 0.054, "O": 0.066}, "rms_displacement_along_one_axis_at_0_K_Å": {"Al": 0.045, "Sb": 0.029, "O": 0.051}, "rms_displacement_by_axis_at_298_K_Å": {"Al": {"c": 0.055, "perpendicular to c": 0.066}, "Sb": {"c": 0.047, "perpendicular to c": 0.056}, "O": {"c": 0.061, "perpendicular to c": 0.069}}}, "ground_state": {"method": "r²SCAN", "program": "dft", "energy_above_hull_meV_per_atom": 108, "magnetic_order": "ferromagnetic", "kind_of_order_is_decided_in_this_method": false}, "notes_on_the_results": {"notes": ["The zone's boundary is listed only where a wave doubles the cell. The softest mode there has 51% of its kinetic energy on Sb, 30% on O and 19% on Al, and moves the atoms mostly perpendicular to c.", "It's calculated as a metal, without LO–TO splitting, so if the real crystal has a gap, the top of each band of modes may be too low.", "The forces are those of its calculated ferromagnetic order at 0 K.", "The remaining notes are on the crystal's structure and ground state.", "The magnetic order is undecided, since a rougher run with opposed spins, which are slight within the atomic spheres, ended near or below parallel spins and wasn't followed up.", "The crystal's carriers and moments are those of holes in its anions' p bands. A functional without exact exchange spreads such holes too far, and so can a hybrid on the same symmetric structure. A real crystal would probably trap them, on single anions or in bonds between two, and not be a magnetic metal."]}, "run_times": {"this_property": ["r²SCAN single point, 42 runs (spin-polarised): from 8 s (18 atoms, 288 k-points) to 3.4 min (36 atoms, 144 k-points) on 16 vCPUs, summing to 56 min.", "phonopy, phonon spectrum and thermal properties from given force constants (18 atoms): 2 s on 4 vCPUs (Intel Xeon).", "phonopy, phonon density of states from given force constants (18 atoms): 2 s on 4 vCPUs (Intel Xeon).", "phonopy, phonon dispersion from given force constants (18 atoms): 1 s on 4 vCPUs (Intel Xeon).", "Together these used 15 vCPU-hours."]}}